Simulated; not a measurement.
{"series": "recombinative desorption, as the crystal changes (reaction: H* + H* → H₂(g); face: (001)-2×1; cover of the other sites: none; site: neighbouring atoms of two dimers in one row; strain: strained by +1.5% in its plane)", "what_changes": "the crystal", "about": "These values are gathered from the members' own records, and the series may have further members that aren't given here. A pair of members is compared in the methods that have both. The methods disagree on it if two put it in opposite orders, each by more than any stated margin, and it's otherwise too close to tell if one is within that margin. Signs are counted likewise. A percentage is null where the mean size is within the margin. Agreement between methods doesn't show that they're right.", "quantities": [{"quantity": "the barrier from the lowest earlier minimum on the surface to the saddle, in eV", "methods_and_checks": ["Plane-wave PAW DFT on slabs in the DFT code, with no zero-point terms. A learned potential proposed the structures, r²SCAN+rVV10 converged them, and any other method is a single point on those. This sort of step missed our check against measurements. Against 6 measured barriers to the desorption of H₂ from Si, Ge and diamond, and of HCl and HBr from Ge, with zero-point terms added and the lowest of our mechanisms for each, r²SCAN+rVV10 was off by 0.33 eV on average (15% of their mean size), and too high in 4. On the same structures the error was 0.34 eV (15%) in HSE06-D3(BJ), 0.43 eV (19%) in rev-vdW-DF2, 0.49 eV (21%) in RPBE. Of 8 differences over 0.3 eV between those cases, r²SCAN+rVV10 had the right sign in 8, and was off by 0.63 eV (39%) on average. Most of the references rest on desorption peaks with an assumed prefactor, and are uncertain by about 15%. The largest misses, on diamond, are each for one mechanism. RPBE has no dispersion term, so can put a state that dispersion binds, as it does a large adsorbed molecule, far too high. The methods' agreement is therefore also counted without it."], "members": [{"member": "Ge, at neighbouring atoms of two dimers in one row (Ge–H and Ge–H)", "r²SCAN+rVV10": 1.58, "HSE06-D3(BJ)": 1.66, "rev-vdW-DF2": 1.3, "RPBE": 1.35}, {"member": "Si, at neighbouring atoms of two dimers in one row (Si–H and Si–H)", "note": "Its own record lists a doubt. In one of its states a bare dimer is flat, and the methods disagree on what that costs.", "r²SCAN+rVV10": 2.26, "HSE06-D3(BJ)": 2.24, "rev-vdW-DF2": 2.01, "RPBE": 2.06}], "agreement": {"margin": 0.03, "all methods but RPBE": {"on_each_member's_sign": {"agree": 2, "disagree": 0}, "on_each_pair's_order": {"agree": 1, "disagree": 0}}, "all methods": {"on_each_member's_sign": {"agree": 2, "disagree": 0}, "on_each_pair's_order": {"agree": 1, "disagree": 0}}, "HSE06-D3(BJ) against r²SCAN+rVV10": {"on_each_member's_sign": {"agree": 2, "disagree": 0}, "on_each_pair's_order": {"agree": 1, "disagree": 0}, "mean_difference": 0.03, "mean_absolute_difference_as_percent_of_the_mean_size": 2.6, "mean_absolute_difference_in_changes_between_members_as_percent_of_their_mean_size": 14.7}, "rev-vdW-DF2 against r²SCAN+rVV10": {"on_each_member's_sign": {"agree": 2, "disagree": 0}, "on_each_pair's_order": {"agree": 1, "disagree": 0}, "mean_difference": -0.265, "mean_absolute_difference_as_percent_of_the_mean_size": 13.8, "mean_absolute_difference_in_changes_between_members_as_percent_of_their_mean_size": 4.4}, "RPBE against r²SCAN+rVV10": {"on_each_member's_sign": {"agree": 2, "disagree": 0}, "on_each_pair's_order": {"agree": 1, "disagree": 0}, "mean_difference": -0.215, "mean_absolute_difference_as_percent_of_the_mean_size": 11.2, "mean_absolute_difference_in_changes_between_members_as_percent_of_their_mean_size": 4.4}}}, {"quantity": "the largest rise on the whole way from the reactants to the products, any desorption included, in eV", "methods_and_checks": ["Plane-wave PAW DFT on slabs in the DFT code, with no zero-point terms. A learned potential proposed the structures, r²SCAN+rVV10 converged them, and any other method is a single point on those. This sort of step missed our check against measurements. Against 6 measured barriers to the desorption of H₂ from Si, Ge and diamond, and of HCl and HBr from Ge, with zero-point terms added and the lowest of our mechanisms for each, r²SCAN+rVV10 was off by 0.33 eV on average (15% of their mean size), and too high in 4. On the same structures the error was 0.34 eV (15%) in HSE06-D3(BJ), 0.43 eV (19%) in rev-vdW-DF2, 0.49 eV (21%) in RPBE. Of 8 differences over 0.3 eV between those cases, r²SCAN+rVV10 had the right sign in 8, and was off by 0.63 eV (39%) on average. Most of the references rest on desorption peaks with an assumed prefactor, and are uncertain by about 15%. The largest misses, on diamond, are each for one mechanism. RPBE has no dispersion term, so can put a state that dispersion binds, as it does a large adsorbed molecule, far too high. The methods' agreement is therefore also counted without it."], "members": [{"member": "Ge, at neighbouring atoms of two dimers in one row (Ge–H and Ge–H)", "r²SCAN+rVV10": 1.58, "HSE06-D3(BJ)": 1.66, "rev-vdW-DF2": 1.3, "RPBE": 1.35}, {"member": "Si, at neighbouring atoms of two dimers in one row (Si–H and Si–H)", "note": "Its own record lists a doubt. In one of its states a bare dimer is flat, and the methods disagree on what that costs.", "r²SCAN+rVV10": 2.26, "HSE06-D3(BJ)": 2.24, "rev-vdW-DF2": 2.01, "RPBE": 2.06}], "agreement": {"margin": 0.03, "all methods but RPBE": {"on_each_member's_sign": {"agree": 2, "disagree": 0}, "on_each_pair's_order": {"agree": 1, "disagree": 0}}, "all methods": {"on_each_member's_sign": {"agree": 2, "disagree": 0}, "on_each_pair's_order": {"agree": 1, "disagree": 0}}, "HSE06-D3(BJ) against r²SCAN+rVV10": {"on_each_member's_sign": {"agree": 2, "disagree": 0}, "on_each_pair's_order": {"agree": 1, "disagree": 0}, "mean_difference": 0.03, "mean_absolute_difference_as_percent_of_the_mean_size": 2.6, "mean_absolute_difference_in_changes_between_members_as_percent_of_their_mean_size": 14.7}, "rev-vdW-DF2 against r²SCAN+rVV10": {"on_each_member's_sign": {"agree": 2, "disagree": 0}, "on_each_pair's_order": {"agree": 1, "disagree": 0}, "mean_difference": -0.265, "mean_absolute_difference_as_percent_of_the_mean_size": 13.8, "mean_absolute_difference_in_changes_between_members_as_percent_of_their_mean_size": 4.4}, "RPBE against r²SCAN+rVV10": {"on_each_member's_sign": {"agree": 2, "disagree": 0}, "on_each_pair's_order": {"agree": 1, "disagree": 0}, "mean_difference": -0.215, "mean_absolute_difference_as_percent_of_the_mean_size": 11.2, "mean_absolute_difference_in_changes_between_members_as_percent_of_their_mean_size": 4.4}}}, {"quantity": "the reaction energy, in eV", "methods_and_checks": ["Plane-wave PAW DFT on slabs in the DFT code, with no zero-point terms. A learned potential proposed the structures, r²SCAN+rVV10 converged them, and any other method is a single point on those. This sort of step missed our check against measurements. Against 6 measured barriers to the desorption of H₂ from Si, Ge and diamond, and of HCl and HBr from Ge, with zero-point terms added and the lowest of our mechanisms for each, r²SCAN+rVV10 was off by 0.33 eV on average (15% of their mean size), and too high in 4. On the same structures the error was 0.34 eV (15%) in HSE06-D3(BJ), 0.43 eV (19%) in rev-vdW-DF2, 0.49 eV (21%) in RPBE. Of 8 differences over 0.3 eV between those cases, r²SCAN+rVV10 had the right sign in 8, and was off by 0.63 eV (39%) on average. Most of the references rest on desorption peaks with an assumed prefactor, and are uncertain by about 15%. The largest misses, on diamond, are each for one mechanism. RPBE has no dispersion term, so can put a state that dispersion binds, as it does a large adsorbed molecule, far too high. The methods' agreement is therefore also counted without it."], "members": [{"member": "Ge, at neighbouring atoms of two dimers in one row (Ge–H and Ge–H)", "r²SCAN+rVV10": 1.04, "HSE06-D3(BJ)": 0.98, "rev-vdW-DF2": 0.65, "RPBE": 0.5}, {"member": "Si, at neighbouring atoms of two dimers in one row (Si–H and Si–H)", "note": "Its own record lists a doubt. In one of its states a bare dimer is flat, and the methods disagree on what that costs.", "r²SCAN+rVV10": 2.05, "HSE06-D3(BJ)": 1.93, "rev-vdW-DF2": 1.58, "RPBE": 1.46}], "agreement": {"margin": 0.03, "all methods but RPBE": {"on_each_member's_sign": {"agree": 2, "disagree": 0}, "on_each_pair's_order": {"agree": 1, "disagree": 0}}, "all methods": {"on_each_member's_sign": {"agree": 2, "disagree": 0}, "on_each_pair's_order": {"agree": 1, "disagree": 0}}, "HSE06-D3(BJ) against r²SCAN+rVV10": {"on_each_member's_sign": {"agree": 2, "disagree": 0}, "on_each_pair's_order": {"agree": 1, "disagree": 0}, "mean_difference": -0.09, "mean_absolute_difference_as_percent_of_the_mean_size": 5.8, "mean_absolute_difference_in_changes_between_members_as_percent_of_their_mean_size": 5.9}, "rev-vdW-DF2 against r²SCAN+rVV10": {"on_each_member's_sign": {"agree": 2, "disagree": 0}, "on_each_pair's_order": {"agree": 1, "disagree": 0}, "mean_difference": -0.43, "mean_absolute_difference_as_percent_of_the_mean_size": 27.8, "mean_absolute_difference_in_changes_between_members_as_percent_of_their_mean_size": 7.9}, "RPBE against r²SCAN+rVV10": {"on_each_member's_sign": {"agree": 2, "disagree": 0}, "on_each_pair's_order": {"agree": 1, "disagree": 0}, "mean_difference": -0.565, "mean_absolute_difference_as_percent_of_the_mean_size": 36.6, "mean_absolute_difference_in_changes_between_members_as_percent_of_their_mean_size": 5.0}}}]}